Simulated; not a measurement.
{"formula": "RbFe2S3", "space_group": "Cmcm", "property": "infrared spectrum", "method": {"name": "r²SCAN, from the harmonic vibrations at Γ and the Born charges, with those charges from Berry phases, and with the electronic permittivity in HSE06", "program": "dft", "known_error": "In our tests of r²SCAN on 200 measured infrared and Raman lines of 41 crystals, half of the frequencies were within 1.6% and nine in ten within 7%, soft ones worst, but no intensity was compared with a measurement; none of those tests was on a magnet."}, "notes": ["In our tests HSE06's electronic permittivity was 5% below the measured one in MnO, and 7 to 25% below PBEsol+U's in four oxides.", "By symmetry, the optical modes are 5Ag + 6B1g + 3B2g + 4B3g, seen in Raman spectra alone; 4B1u + 5B2u + 4B3u, seen in infrared spectra alone; and 2Au, seen in neither.", "Only a few kinds of bond are examined in naming a mode's motion, so it may also stretch others.", "The magnetic order has less symmetry than the atoms, and the modes are averaged over its domains, so any splitting that it causes is left out.", "The lines are at their harmonic, transverse frequencies. Stability away from Γ wasn't calculated. Intensities are areas, averaged over directions and for a mole of the formula as it's written. A relative one has the largest as 100, and is null where symmetry forbids the line. Brackets give the direction of the field that is absorbed. Only the main shares of the kinetic energy are given.", "The remaining notes are on the crystal's structure and ground state.", "r²SCAN can choose the wrong magnetic order, or give one to a crystal that really has none."], "caution": "The crystal's structure or ground state is in some doubt; see the notes after the results.", "structure": {"cell": {"a": 9.218, "b": 11.472, "c": 5.496}, "sites": [["Rb", "4c", 0, 0.1707, 0.25], ["Fe", "8e", 0.3553, 0, 0], ["S", "4c", 0, 0.6134, 0.25], ["S", "8g", 0.2257, 0.8911, 0.25]], "relaxed_in": "r²SCAN", "starting_structure": "a measured one from the Crystallography Open Database"}, "values": {"infrared_active_lines": 13, "strongest_line_cm-1": 326, "its_intensity_km_per_mol": 506, "total_intensity_km_per_mol": 921, "highest_polar_longitudinal_frequency_cm-1": 415, "lines": [{"frequency_cm-1": 35, "symmetry": "B1g", "relative_intensity": null, "raman_active": true, "kinetic_energy": "S 56%, Fe 25%, Rb 20%"}, {"frequency_cm-1": 58, "symmetry": "Ag", "relative_intensity": null, "raman_active": true, "kinetic_energy": "Rb 99%"}, {"frequency_cm-1": 60, "symmetry": "B3g", "relative_intensity": null, "raman_active": true, "kinetic_energy": "Rb 100%"}, {"frequency_cm-1": 62, "symmetry": "B2u (∥ b)", "relative_intensity": 6, "raman_active": false, "kinetic_energy": "Rb 71%, Fe 16%"}, {"frequency_cm-1": 66, "symmetry": "B1u (∥ c)", "relative_intensity": 4, "raman_active": false, "kinetic_energy": "Rb 70%, Fe 18%"}, {"frequency_cm-1": 67, "symmetry": "B1g", "relative_intensity": null, "raman_active": true, "kinetic_energy": "Rb 80%, S 16%"}, {"frequency_cm-1": 72, "symmetry": "B3u (∥ a)", "relative_intensity": 7, "raman_active": false, "kinetic_energy": "Rb 70%, Fe 17%"}, {"frequency_cm-1": 98, "symmetry": "B2g", "relative_intensity": null, "raman_active": true, "kinetic_energy": "Fe 51%, S 49%"}, {"frequency_cm-1": 101, "symmetry": "B2u (∥ b)", "relative_intensity": 0, "raman_active": false, "kinetic_energy": "S 94%"}, {"frequency_cm-1": 112, "symmetry": "B1u (∥ c)", "relative_intensity": 0, "raman_active": false, "kinetic_energy": "Fe 69%, S 30%"}, {"frequency_cm-1": 127, "symmetry": "Ag", "relative_intensity": null, "raman_active": true, "kinetic_energy": "S 78%, Fe 21%"}, {"frequency_cm-1": 136, "symmetry": "B1g", "relative_intensity": null, "raman_active": true, "kinetic_energy": "S 67%, Fe 33%"}, {"frequency_cm-1": 139, "symmetry": "B3u (∥ a)", "relative_intensity": 0, "raman_active": false, "kinetic_energy": "S 93%"}, {"frequency_cm-1": 151, "symmetry": "Au", "relative_intensity": null, "raman_active": false, "kinetic_energy": "Fe 75%, S 25%"}, {"frequency_cm-1": 153, "symmetry": "B3g", "relative_intensity": null, "raman_active": true, "kinetic_energy": "Fe 61%, S 39%"}, {"frequency_cm-1": 155, "symmetry": "Ag", "relative_intensity": null, "raman_active": true, "kinetic_energy": "S 62%, Fe 38%"}, {"frequency_cm-1": 202, "symmetry": "B2g", "relative_intensity": null, "raman_active": true, "kinetic_energy": "Fe 100%"}, {"frequency_cm-1": 213, "symmetry": "B1g", "relative_intensity": null, "raman_active": true, "kinetic_energy": "Fe 55%, S 45%"}, {"frequency_cm-1": 214, "symmetry": "B2u (∥ b)", "relative_intensity": 0, "raman_active": false, "kinetic_energy": "Fe 57%, S 43%"}, {"frequency_cm-1": 291, "symmetry": "B3u (∥ a)", "relative_intensity": 0, "raman_active": false, "kinetic_energy": "S 89%", "motion": "stretches Fe–S"}, {"frequency_cm-1": 292, "symmetry": "B3g", "relative_intensity": null, "raman_active": true, "kinetic_energy": "S 99%", "motion": "stretches Fe–S"}, {"frequency_cm-1": 303, "symmetry": "B1u (∥ c)", "relative_intensity": 4, "raman_active": false, "kinetic_energy": "S 72%, Fe 28%", "motion": "stretches Fe–S"}, {"frequency_cm-1": 306, "symmetry": "Au", "relative_intensity": null, "raman_active": false, "kinetic_energy": "S 75%, Fe 25%", "motion": "stretches Fe–S"}, {"frequency_cm-1": 307, "symmetry": "Ag", "relative_intensity": null, "raman_active": true, "kinetic_energy": "S 91%", "motion": "stretches Fe–S"}, {"frequency_cm-1": 322, "symmetry": "B1g", "relative_intensity": null, "raman_active": true, "kinetic_energy": "S 60%, Fe 40%", "motion": "stretches Fe–S"}, {"frequency_cm-1": 322, "symmetry": "B3g", "relative_intensity": null, "raman_active": true, "kinetic_energy": "S 62%, Fe 38%", "motion": "stretches Fe–S"}, {"frequency_cm-1": 326, "symmetry": "B1u (∥ c)", "relative_intensity": 100, "raman_active": false, "kinetic_energy": "S 53%, Fe 46%", "motion": "stretches Fe–S"}, {"frequency_cm-1": 331, "symmetry": "B2g", "relative_intensity": null, "raman_active": true, "kinetic_energy": "S 51%, Fe 49%", "motion": "stretches Fe–S"}, {"frequency_cm-1": 345, "symmetry": "B2u (∥ b)", "relative_intensity": 3, "raman_active": false, "kinetic_energy": "S 59%, Fe 41%", "motion": "stretches Fe–S"}, {"frequency_cm-1": 368, "symmetry": "B3u (∥ a)", "relative_intensity": 36, "raman_active": false, "kinetic_energy": "S 72%, Fe 28%", "motion": "stretches Fe–S"}, {"frequency_cm-1": 392, "symmetry": "Ag", "relative_intensity": null, "raman_active": true, "kinetic_energy": "S 69%, Fe 31%", "motion": "stretches Fe–S"}, {"frequency_cm-1": 403, "symmetry": "B2u (∥ b)", "relative_intensity": 20, "raman_active": false, "kinetic_energy": "S 58%, Fe 42%", "motion": "stretches Fe–S"}, {"frequency_cm-1": 408, "symmetry": "B1g", "relative_intensity": null, "raman_active": true, "kinetic_energy": "S 57%, Fe 43%", "motion": "stretches Fe–S"}]}, "ground_state": {"method": "r²SCAN", "program": "dft", "energy_above_hull_meV_per_atom": 0, "magnetic_order": "antiferromagnetic"}, "notes_on_the_results": {"notes": ["The Born charges, as means over directions and each element's atoms, are 1.41 for Rb, 1.20 for Fe and −1.27 for S. A line's dipole needn't follow from the mean Born charges, since their principal values run from 0.42 to 2.46 for Fe and from −2.05 to −0.18 for S.", "The remaining notes are on the crystal's structure and ground state.", "Without a U, the gap in r²SCAN of a compound with moments on an open d shell can be several times too narrow."]}, "run_times": {"this_property": ["r²SCAN finite-difference Γ-point phonons with their ground state (24 atoms, 48 k-points, spin-polarised): 7.8 min on 16 vCPUs (AMD EPYC).", "r²SCAN single point with Berry-phase polarisation, 23 runs (24 atoms, 105 k-points, spin-polarised): 20 s to 1.8 min each on 16 vCPUs (AMD EPYC), summing to 31 min.", "HSE06 single point (24 atoms, 18 k-points, spin-polarised): 67 s on 16 vCPUs (AMD EPYC).", "HSE06 DFPT permittivity and Born charges with their ground state (24 atoms, 18 k-points, further k-points of its own for the field's response, spin-polarised): 11 min on 32 vCPUs (AMD EPYC).", "Together these used 16 vCPU-hours."]}}